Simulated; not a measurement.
{"formula": "ZnCO3", "space_group": "R-3c", "property": "relaxed structure and formation energy", "method": {"name": "r²SCAN", "program": "dft", "known_error": "On oxides and halides in our tests, it missed measured formation enthalpies by 0.07 eV per atom and volumes by 1% on average. Its competing phases and elements may have used any of our builds. Put on one zero, their energies agreed within 0.13 meV per atom in nine of ten, but about one magnetic run in fifty ended in another state."}, "notes": ["A learned potential took the relaxation's first steps, and DFT finished it. No distortion of lower symmetry was looked for, except any that an order of spins or orbitals brings, so the crystal may be unstable against one.", "The hull is built from a list of measured and predicted phases of these elements, in the same method. Most of those were relaxed by a learned potential and then loosely by DFT, which in a few left the potential's cell as it was.", "The formation energy is relative to hcp Zn, graphite and O₂ molecules.", "The gap in r²SCAN is typically 20 to 30% too narrow, by our tests."], "caution": "Some of these results are doubtful; see the notes after them.", "structure": {"cell": {"a": 4.65, "c": 14.959}, "sites": [["Zn", "6b", 0, 0, 0], ["C", "6a", 0, 0, 0.25], ["O", "18e", 0.2763, 0, 0.25]], "relaxed_in": "r²SCAN", "before_relaxation": {"source": "a measured one from the Crystallography Open Database", "space_group": "R-3c", "cell": {"a": 4.653, "c": 15.025}, "sites": [["Zn", "6b", 0, 0, 0], ["C", "6a", 0, 0, 0.25], ["O", "18e", 0.2764, 0, 0.25]]}}, "values": {"formation_energy_eV_per_atom": -1.574, "energy_above_hull_meV_per_atom": 0, "cohesive_energy_eV_per_atom": 5.1, "band_gap_eV": 4.41, "gap_is_direct": false, "least_direct_gap_eV": 5.34, "density_g_per_cm3": 4.46, "volume_Å3_per_atom": 9.34, "magnetic_order": "none", "dimensions_of_bonding": 3, "is_polar": false, "nearest_neighbours_Å": {"C–O": 1.29, "Zn–O": 2.11}, "neighbours": {"Zn": "6 O at 2.11 Å [ZnO₆ octahedron]", "C": "3 O at 1.29 Å", "O": "1 C at 1.29 Å and 2 Zn at 2.11 Å"}, "shortest_distances_of_other_pairs_Å": {"Zn–Zn": 3.66}, "lowest_mixture_of_other_formulas": [{"formula": "CO2", "space_group": "Pa-3", "share_of_atoms": 0.6, "formation_energy_eV_per_atom": -1.365, "structure_is_from": "the Materials Project"}, {"formula": "ZnO", "space_group": "P6_3mc", "share_of_atoms": 0.4, "formation_energy_eV_per_atom": -1.636, "structure_is_from": "the Materials Project"}], "energy_above_that_mixture_meV_per_atom": -100}, "measured": ["Measured at an unlisted temperature: a = 4.653 Å and c = 15.025 Å (American Mineralogist 46, 1283, 1961; COD 9000099). The relaxed volume is 0.6% smaller. In the measured cell, the relaxed fractional coordinates put every atom within 0.01 Å of its measured place.", "The measured enthalpy of formation is −1.697 eV per atom, at 298.15 K, from solubility and the standard entropy, taken here to be of the form with space group R-3c (Preis et al., Journal of Solution Chemistry, 2000).", "The measured bulk modulus is 124 GPa (quoted by Chuliá-Jordán et al., The Journal of Physical Chemistry C, 2020).", "The measured hardness is 4.42 GPa, a mean Vickers hardness, by microindentation, on polished sections of the mineral (Young, thesis, 1961).", "The measured heat capacity is 16.01 J/(K·mol of atoms), at 298 K (assessed by Robie and Hemingway, U.S. Geological Survey Bulletin 2131, 1995).", "The measured standard entropy is 16.24 J/(K·mol of atoms), at 298.15 K (assessed by Robie and Hemingway, U.S. Geological Survey Bulletin 2131, 1995).", "The measured static permittivity is 9.58, at 900 MHz, at room temperature, by immersion in dielectric liquids, on a powdered mineral (Church et al., Bureau of Mines Report of Investigations 9194, 1988).", "The measured refractive index is 1.63, for light polarised along c, on a natural sample (Swanson et al., NBS Circular 539, 1959).", "The measured refractive index is 1.841, for light polarised in the basal plane, on a natural sample (Swanson et al., NBS Circular 539, 1959).", "A measured enthalpy of formation is usually for about 298 K, and from the elements in their standard states. It includes zero-point motion and the heat that the compound and its elements take up from 0 K, which a calculated formation energy leaves out.", "Measured: density 4440 kg/m³, or 4.44 g/cm³.", "Measured: density 4.35 g/cm³ (smithsonite, approximate value, gem material).", "Measured: density 4.3 g/cm³ (smithsonite).", "Measured: formation enthalpy -812.78 kJ/mol (298.15 K).", "Measured: formation enthalpy -812.78 kJ/mol (smithsonite, 298 K).", "Measured: formation enthalpy -194.2 kcal/mol (precipitated).", "Measured: volume 9.39 Å³/atom (diffraction)."], "notes_on_the_results": {"notes": ["Through its 6 O, Zn shares corners with 6 Zn (Zn–O–Zn 121°) and 6 C. Through its 3 O, C shares corners with 6 Zn.", "Learned potentials relaxed some other structures of this formula and put them higher, and DFT didn't calculate them, so one may still be lower. The nearest is in space group P4_122, and is estimated to lie about 35 meV per atom higher.", "The relaxed crystal is itself among the listed phases, one from the Materials Project, and the Materials Project or the COD lists a sample in its space group.", "No moments survive from a start with parallel spins.", "The band gap is indirect, from the zone-boundary point k = (0, 0.5, 1) to a point near k = (0, 0, 1). The least direct gap lies at a point near k = (0, 0, 0.62). Here k is in the reciprocal axes of the conventional cell."]}, "run_times": {"relaxation_and_ground_state": ["r²SCAN single point, 2 runs (10 atoms): 4 s (100 k-points, spin-polarised) and 5 s (448 k-points) on 4 vCPUs (AMD EPYC).", "r²SCAN relaxation (10 atoms, 100 k-points, 4 steps): 5 s on 4 vCPUs (AMD EPYC).", "r²SCAN single point with band energies, 3 runs (10 atoms, 100 k-points): from 6 s (bands at 18 k-points) to 10 s (bands at 91 k-points) on 4 vCPUs (AMD EPYC), summing to 24 s.", "Together these used 2.5 vCPU-minutes."]}}